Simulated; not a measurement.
{"material": "amorphous Ta₇₄Si₂₆", "nominal_atomic_percent": {"Si": 26.0, "Ta": 74.0}, "how_its_cells_were_made": "The learned potential PET-MAD-S 1.6 cooled 6 melts of about 100 atoms (starting temperature 3200 to 3400 K) at 36 to 38 K/ps, with its pressure corrected to DFT's, to 45% of their starting temperature, and then to 300 K in a few ps. VASP, in r²SCAN at one k-point, without spin, then relaxed each glass's atoms and volume at 0 K. So fast a quench leaves more disorder than a real glass has, and the composition may really crystallise or unmix.", "cell": "Number 2 of 6. One cell's values scatter about the glass's.", "atoms_in_the_cell": {"Si": 26, "Ta": 74}, "structure": {"method": "A learned potential's quench, relaxed in r²SCAN by VASP.", "cubic_cell_side_angstrom": 11.939, "positions_angstrom": {"Si": [[8.32, 9.25, 3.23], [5.76, 1.42, 5.07], [4.98, 9.05, 8.59], [4.62, 4.47, 7.5], [10.96, 4.63, 11.26], [2.38, 7.5, 6.43], [10.59, 7.54, 5.22], [5.42, 0.65, 2.36], [9.66, 8.28, 10.1], [8.08, 4.64, 3.87], [5.27, 6.33, 4.12], [1.97, 2.91, 1.59], [1.32, 1.94, 9.21], [9.64, 0.81, 4.57], [11.08, 11.49, 6.54], [2.43, 7.04, 10.68], [0.67, 4.44, 6.48], [5.29, 1.34, 10.36], [9.73, 1.72, 1.19], [6.98, 8.18, 11.93], [3.86, 9.49, 1.89], [6.96, 3.15, 0.26], [3.83, 0.52, 6.54], [7.21, 8.67, 6.89], [9.11, 3.11, 8.01], [11.41, 10.95, 3.92]], "Ta": [[10.04, 4.93, 6.08], [7.27, 0.58, 0.48], [1.56, 9.8, 3.01], [9.14, 2.87, 10.69], [4.53, 8.56, 11.17], [11.72, 8.92, 11.69], [2.75, 0.26, 2.06], [9.49, 7.64, 7.53], [9.04, 9.54, 0.58], [4.58, 11.42, 0.14], [4.47, 2.59, 0.78], [7.84, 6.98, 2.23], [8.58, 10.21, 8.57], [6.99, 5.69, 11.6], [9.81, 11.78, 11.06], [0.53, 9.36, 5.79], [3.32, 7.96, 4.06], [11.77, 2.15, 11.48], [2.25, 9.97, 11.8], [9.01, 4.35, 1.28], [8.09, 2.68, 5.63], [1.63, 0.33, 5.01], [2.23, 7.43, 1.33], [2.29, 5.47, 8.39], [5.15, 7.24, 1.75], [9.29, 5.53, 9.33], [10.3, 5.87, 3.28], [8.6, 0.37, 6.85], [0.25, 1.33, 2.78], [6.51, 10.52, 10.42], [6.12, 11.04, 6.84], [0.1, 6.78, 7.31], [6.51, 3.86, 9.6], [7.18, 7.53, 9.39], [0.25, 5.1, 1.58], [9.27, 9.9, 5.5], [7.72, 0.91, 9.34], [11.85, 6.73, 10.04], [10.19, 3.13, 3.56], [1.43, 11.68, 7.62], [4.31, 11.16, 4.16], [10.86, 8.58, 2.76], [3.02, 5.2, 5.41], [2.18, 8.77, 8.74], [3.69, 2.38, 3.73], [0.91, 6.71, 4.11], [2.48, 1.17, 11.42], [7.26, 11.55, 4.07], [9.37, 11.47, 2.43], [3.87, 11.35, 9.13], [1.01, 3.63, 4.09], [10.7, 1.0, 8.79], [11.78, 11.23, 1.08], [7.95, 6.96, 5.08], [4.27, 5.35, 11.71], [5.71, 2.07, 7.69], [6.03, 4.63, 2.2], [7.43, 2.25, 2.87], [6.02, 8.89, 4.45], [2.52, 2.71, 6.87], [3.19, 5.11, 2.57], [5.02, 7.11, 6.65], [0.7, 11.44, 10.21], [11.38, 9.62, 8.63], [3.62, 3.19, 9.56], [11.6, 3.92, 8.83], [5.59, 4.0, 5.15], [11.3, 2.17, 6.23], [4.74, 6.38, 9.26], [6.44, 10.02, 1.67], [1.76, 4.33, 11.3], [3.45, 9.87, 6.41], [9.91, 6.83, 0.34], [7.28, 5.2, 7.26]]}}, "density": {"method": "The volume that VASP's r²SCAN gave after the learned potential's quench.", "known_error": "Against 31 measured amorphous metals it was 3% high on average, and its root-mean-square error in a change was 9%.", "g_per_cm3": 13.8}, "resistivity": {"method": "Calculated by the Kubo–Greenwood formula, in r²SCAN without spin, by our plane-wave PAW DFT code, at 500 eV on a shifted 3×3×3 mesh. The formula's delta function is broadened to a half-width of 0.1 eV at 1/e of its height. The conductivity is averaged over the axes. The structure is VASP's relaxed one, with no thermal motion, so the temperature enters only by the Fermi function. Spin–orbit coupling, localisation beyond the cell, and a real sample's impurities, voids and surfaces are left out.", "known_error": "It narrowly missed our bar on 93 measured amorphous metals with under 40% of Mn, Fe and Co. It was about 10% low on average, and the root-mean-square error of the logarithm was 26% (32% among films), against 53% for one constant. By a split made afterwards, the 71 that are based on transition metals give 21% against 28%, with 83% of clearly different pairs in the right order, where our bar is 85%. All ten that measure over 300 µΩ cm came out at 0.4 to 0.7 of that. Only one of the 93 held nitrogen, and none was a boride or phosphide of an early transition metal.", "cautions": ["Some of these results are doubtful; see the notes after them."], "at_300_k_microohm_cm": 174.0, "at_other_broadenings_microohm_cm": {"0.05 eV": 200.0, "0.2 eV": 179.0, "0.4 eV": 175.0}, "notes_on_the_results": {"cautions": ["In this cell, the program found no broadening at which the conductivity is level at 300 K.", "Among the checked alloys that were calculated at 100 to 200 µΩ cm, one constant did as well as this method (22%), so a small difference from another such alloy may not be real."]}}, "density_of_states": {"method": "Our sums over the same levels, in r²SCAN without spin, by our plane-wave PAW DFT code, each broadened by exp(−x²/s²) with s = 0.15 eV, and counting both spins.", "known_error": "It wasn't checked against measurements. A measured Sommerfeld coefficient is larger than the bare one, by the electrons' coupling to vibrations and spins.", "at_the_fermi_level_per_ev_and_atom": 0.54}, "run_times": ["r²SCAN ground state and Kubo–Greenwood sums in our DFT code (100 atoms): 243 s on 16 vCPUs (AMD EPYC)."]}